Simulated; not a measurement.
{"formula": "Sr4MnSnO8", "space_group": "P4/mmm", "property": "band gap and magnetic moments under pressure", "method": {"name": "r²SCAN+U (U = 1.7 eV on Mn), from cells of slightly less and more volume with the shape and atoms relaxed, at 0 K", "program": "dft", "known_error": "In our tests of r²SCAN on nine mostly stiff crystals without moments, the gap's dE/d ln V was on average 1.0 eV from the measured one and its dE/dP 7 meV per GPa, though a soft crystal's error per GPa can be many times that, and those tests say nothing of a magnet's slopes."}, "notes": ["The slopes leave out spin–orbit coupling, which can change them.", "The remaining notes are on the crystal's structure and ground state.", "In our tests on oxides, the gap in r²SCAN with a U missed measured ones by 0.5 eV on average, and was about as often too wide as too narrow.", "r²SCAN+U can choose the wrong magnetic order, or give one to a crystal that really has none."], "values": {"gap_slope_with_pressure_meV_per_GPa": 31.6, "gap_slope_with_log_volume_eV": -4.15, "least_direct_gap_slope_with_log_volume_eV": -4.15, "log_moment_slope_with_log_volume": 0.45, "hydrostatic_bulk_modulus_GPa": 131}, "structure": {"cell": {"a": 3.934, "c": 12.557}, "sites": [["Sr", "2g", 0, 0, 0.3471], ["Sr", "2h", 0.5, 0.5, 0.1386], ["Mn", "1a", 0, 0, 0], ["Sn", "1d", 0.5, 0.5, 0.5], ["O", "2e", 0, 0.5, 0.5], ["O", "2f", 0, 0.5, 0], ["O", "2g", 0, 0, 0.152], ["O", "2h", 0.5, 0.5, 0.3332]], "relaxed_in": "r²SCAN+U (U = 1.7 eV on Mn)", "starting_structure": "a calculated one, made by putting other elements into a structure from the Materials Project or the Crystallography Open Database and relaxing it with the learned potential PET-OMat"}, "ground_state": {"method": "r²SCAN+U", "program": "dft", "energy_above_hull_meV_per_atom": 30, "band_gap_eV": 0.82, "band_gap_with_spin_orbit_eV": 0.82, "magnetic_order": "antiferromagnetic"}, "notes_on_the_results": {"notes": ["With 2% less and more volume (steps of 0.02 in ln V), and the shape and atoms relaxed, in the same magnetic order, the pressure changes by +2.75 and −2.50 GPa, which is a bulk modulus of 131 GPa. Each 1% of volume changes a by 0.35% and c by 0.31%.", "The r²SCAN+U gap changes by +85 meV when squeezed and by −81 meV when stretched, so dE/d ln V is −4.15 eV and dE/dP is 31.6 meV per GPa.", "The gap stays direct, so the least direct gap has nearly the same slope.", "The integral of the spin density's size, which is 0.24 μB per atom, changes by −0.89% when squeezed and by +0.92% when stretched, so d ln m/d ln V is 0.45."]}, "run_times": {"this_property": ["r²SCAN+U relaxation in a fixed cell, 5 runs (28 atoms, 100 k-points, spin-polarised): from 20 s (2 steps) to 35 s (5 steps) on 16 vCPUs (AMD EPYC), summing to 2.2 min.", "r²SCAN+U single point with band energies, 3 runs (28 atoms, 100 k-points, spin-polarised): from 18 s (bands at 20 k-points) to 26 s (bands at 31 k-points) on 16 vCPUs (AMD EPYC), summing to 64 s.", "Together these used 53 vCPU-minutes."]}}